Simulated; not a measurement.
{"material": "CoAl(110) on ZrO₂(210) (polar orthorhombic hafnia structure)", "family": "metal films on oxides and halides", "design": {"metal": "CoAl(110)", "substrate": "o-ZrO2(210)"}, "interface": "CoAl(110) on ZrO₂(210) (polar orthorhombic hafnia structure)", "metal_structure": "caesium chloride", "model": "A clean film on a clean face, at 0 K. It is strained to a common cell with at least six of its atoms to a layer, and never to a smaller one or a multiple of that, even where the two lattices match, so it usually meets the face at many different sites. The work of adhesion is the work to part them, or twice the metal's surface energy if that is less. The contact angle follows from it by the Young–Dupré equation.", "method": "r²SCAN+rVV10 with PAW at 450 eV, in the DFT code. The learned potential PET-MAD searched for the face's reconstruction and the film's placing, and DFT relaxed the lowest that it found, with the ceramic's lower half held and the film's outer layers rigid. There is no dipole correction. Each material's crystal and surface energy, and an insulator's band edges, were calculated once beforehand, and aren't among this design's timed runs.", "check_against_measurements": {"summary": "The work of adhesion was compared with published wetting, mostly read at second hand (Harding 1970, Ogino 1973, Li 1992, Gladkikh 2015, and others). Nearly all is of liquid drops, whose works were divided by 0.78, the median ratio of the liquids' measured tensions to the calculated surface energies. On 46 pairs, changes were 0.73 J/m² off, against 0.84 for predicting none, but changes of substrate alone were no better than predicting none, and Fe, Co and Ni on silica came out about 1 J/m² too low. So the least change is supported only for a change of metal. A single contact angle, fitted to all pairs, does better, at 0.60. Pairs that reacted in the laboratory were left out, though some are allowed here, such as Ti on MgO. The angle was not scored, and the height and the barrier are unchecked. Three pairs that were found later, on Y₂O₃ and BaTiO₃, were missed by 0.4 to 0.6 J/m², and leave those figures nearly as they are. Only 16 of the listed crystals were compared, so the rest are unchecked, as are films of Sb, Bi and compounds.", "properties": {"work of adhesion": {"bar": "missed, with an error in a change of 0.73 J/m² where at most 0.45 was allowed, and 73% of signs right where 80% were needed", "least_change_taken_as_resolved": "0.8 J/m²"}}, "failed": {"a work of adhesion's change between two substrates": "an error in a change of 0.68 J/m², against a bar of 0.45 and 0.60 for predicting no change"}}, "warnings": ["The film is perfectly ordered, and none of its elements is let gather at a face. Its contact angle is only formal."], "work_of_adhesion_J_per_m2": 1.35, "work_to_part_J_per_m2": 1.35, "work_to_part_before_sides_relax_J_per_m2": 2.25, "work_to_part_by_PET_MAD_J_per_m2": 1.07, "given_back_as_sides_relax_J_per_m2": {"film": 0.22, "ceramic": 0.69}, "contact_angle_degrees": 120, "metal_surface_energy_J_per_m2": 2.67, "ceramic_surface_energy_mean_of_both_faces_J_per_m2": 1.75, "first_layer_above_highest_ceramic_atom_angstrom": 1.6, "first_layer_to_nearest_ceramic_atom": {"Al–O": {"least_angstrom": 1.9, "mean_angstrom": 2.43, "film_atoms": 10, "film_atoms_near_the_least": 5, "near_means_within_angstrom": 0.35}, "Al–Zr": {"least_angstrom": 2.7, "mean_angstrom": 3.15, "film_atoms": 10, "film_atoms_near_the_least": 4, "near_means_within_angstrom": 0.35}, "Co–O": {"least_angstrom": 2.06, "mean_angstrom": 2.58, "film_atoms": 10, "film_atoms_near_the_least": 5, "near_means_within_angstrom": 0.35}, "Co–Zr": {"least_angstrom": 2.4, "mean_angstrom": 3.09, "film_atoms": 10, "film_atoms_near_the_least": 3, "near_means_within_angstrom": 0.35}}, "in_the_top_angstrom_of_a_cell_of_the_bare_face": "4 O and 2 Zr", "area_angstrom2": 116.1, "film_principal_strains": [0.062, -0.0268], "angle_as_laid_between_film_shortest_in_plane_bond_and_face_shortest_repeat_degrees": 0.0, "k_mesh": [5, 1, 1], "electron_barrier_with_HSE06_edges_eV": 1.69, "ceramic_HSE06_gap_on_its_mesh_eV": 5.52, "barrier_range_over_the_middle_atoms_eV": 0.72, "barrier_definition": "The bulk's HSE06 conduction edge, lined up on the electrostatic potential at the slab's middle atoms, less the slab's r²SCAN+rVV10 Fermi level. The range is the span of those atoms' line-ups. That span is between single sites of a thin, relaxed slab, and isn't the mean's error. In 173 test designs the innermost atoms alone moved the mean by at most about 0.25 eV.", "bulk_HSE06_and_r2SCAN_edges_seconds_on_16_CPUs": 137, "crystals": ["ZrO₂ is indexed in Pca21, with a = 5.271 Å, b = 5.061 Å, c = 5.084 Å, as DFT relaxed it. It started from the Materials Project's entry mp-556605, which PET-MAD relaxed first.", "CoAl is indexed in Pm-3m, with a = 2.818 Å, as DFT relaxed it. It started from the Materials Project's entry mp-284, which PET-MAD relaxed first."], "structure_relaxed_by_PET_MAD": {"cell_angstrom": [[0.0, 5.084, 0.0], [-22.826, 0.0, 0.0], [0.0, 0.0, 27.642]], "elements": ["O", "O", "Zr", "Zr", "Zr", "Zr", "O", "O", "O", "O", "O", "O", "O", "O", "O", "O", "O", "O", "Zr", "Zr", "Zr", "Zr", "O", "O", "O", "O", "Zr", "Zr", "Zr", "Zr", "O", "O", "O", "O", "O", "O", "O", "O", "O", "O", "O", "O", "Zr", "Zr", "Zr", "Zr", "O", "O", "O", "O", "Zr", "Zr", "Zr", "Zr", "O", "O", "O", "O", "O", "O", "O", "O", "O", "O", "O", "O", "Zr", "Zr", "Zr", "Zr", "O", "O", "O", "O", "Zr", "Zr", "Zr", "Zr", "O", "O", "O", "O", "O", "O", "O", "O", "O", "O", "O", "O", "Zr", "Zr", "Zr", "Zr", "O", "O", "Al", "Al", "Al", "Al", "Al", "Al", "Al", "Al", "Al", "Al", "Co", "Co", "Co", "Co", "Co", "Co", "Co", "Co", "Co", "Co", "Al", "Al", "Al", "Al", "Al", "Al", "Al", "Al", "Al", "Al", "Co", "Co", "Co", "Co", "Co", "Co", "Co", "Co", "Co", "Co", "Al", "Al", "Al", "Al", "Al", "Al", "Al", "Al", "Al", "Al", "Co", "Co", "Co", "Co", "Co", "Co", "Co", "Co", "Co", "Co", "Al", "Al", "Al", "Al", "Al", "Al", "Al", "Al", "Al", "Al", "Co", "Co", "Co", "Co", "Co", "Co", "Co", "Co", "Co", "Co"], "positions_angstrom": [[-1.14, 0.905, 5.537], [-12.553, 0.905, 5.537], [-11.19, 2.089, 6.309], [-22.603, 2.089, 6.309], [-5.427, 0.148, 6.143], [-16.84, 0.148, 6.143], [-6.975, 1.186, 5.5], [-18.388, 1.186, 5.5], [-3.834, 1.357, 6.306], [-15.247, 1.357, 6.306], [-3.708, 3.948, 6.546], [-15.121, 3.948, 6.546], [-9.582, 0.937, 6.485], [-20.995, 0.937, 6.485], [-9.53, 3.463, 6.622], [-20.943, 3.463, 6.622], [-6.193, 3.498, 6.89], [-17.606, 3.498, 6.89], [-7.883, 2.297, 6.917], [-19.296, 2.297, 6.917], [-2.206, 0.11, 7.046], [-13.618, 0.11, 7.046], [-0.918, 3.475, 7.254], [-12.331, 3.475, 7.254], [-5.745, 0.954, 7.963], [-17.158, 0.954, 7.963], [-4.341, 2.63, 7.973], [-15.754, 2.63, 7.973], [-9.827, 4.919, 8.22], [-21.24, 4.919, 8.22], [-0.275, 0.998, 8.043], [-11.688, 0.998, 8.043], [-8.247, 1.211, 8.626], [-19.659, 1.211, 8.626], [-8.144, 3.771, 8.846], [-19.556, 3.771, 8.846], [-2.832, 1.285, 8.72], [-14.245, 1.285, 8.72], [-2.765, 3.809, 9.026], [-14.178, 3.809, 9.026], [-10.61, 3.28, 9.332], [-22.022, 3.28, 9.332], [-1.084, 2.549, 9.271], [-12.496, 2.549, 9.271], [-6.64, 0.007, 9.559], [-18.053, 0.007, 9.559], [-5.507, 3.253, 9.575], [-16.92, 3.253, 9.575], [-10.119, 0.767, 10.282], [-21.533, 0.776, 10.282], [-8.908, 2.513, 10.359], [-20.335, 2.513, 10.358], [-3.012, 0.01, 10.637], [-14.405, 0.03, 10.613], [-4.894, 0.74, 10.612], [-16.283, 0.745, 10.587], [-1.386, 1.273, 10.904], [-12.764, 1.288, 10.91], [-1.245, 3.806, 11.254], [-12.627, 3.816, 11.25], [-7.381, 1.226, 11.036], [-18.765, 1.244, 11.064], [-7.307, 3.753, 11.242], [-18.719, 3.777, 11.286], [-3.751, 3.461, 11.875], [-15.159, 3.473, 11.915], [-5.614, 2.5, 11.604], [-17.049, 2.468, 11.625], [-11.076, 0.038, 11.876], [-22.57, 0.061, 11.858], [-9.764, 3.525, 12.049], [-21.241, 3.521, 11.99], [-3.148, 0.857, 12.759], [-14.485, 0.831, 12.696], [-1.984, 2.608, 12.888], [-13.265, 2.535, 12.803], [-7.609, 4.951, 12.858], [-18.978, 4.997, 12.906], [-9.294, 1.02, 12.844], [-20.713, 1.007, 12.862], [-6.034, 1.095, 13.168], [-17.271, 0.969, 13.168], [-5.977, 3.633, 13.338], [-17.38, 3.541, 13.394], [-0.375, 1.34, 13.279], [-11.735, 1.299, 13.326], [-0.449, 3.773, 13.868], [-11.786, 3.723, 13.941], [-8.614, 4.162, 14.56], [-19.96, 4.007, 14.533], [-10.064, 2.514, 13.961], [-21.596, 2.592, 13.815], [-4.529, 4.93, 13.846], [-15.737, 4.684, 13.697], [-3.134, 3.271, 14.562], [-14.396, 3.151, 14.54], [-9.599, 4.932, 16.038], [-30.13, 6.383, 16.191], [-11.991, 3.576, 15.917], [-16.628, 5.55, 16.292], [-14.252, 6.973, 15.994], [-18.823, 3.866, 16.029], [-23.31, 5.913, 16.023], [-21.03, 7.395, 16.432], [-25.584, 4.341, 16.107], [-27.92, 7.883, 16.159], [-11.929, 6.078, 16.187], [-9.666, 7.362, 16.326], [-14.42, 4.511, 16.116], [-18.83, 6.453, 16.337], [-16.614, 8.079, 16.288], [-21.045, 4.985, 16.172], [-25.564, 6.862, 16.135], [-23.2, 3.329, 16.042], [-27.857, 5.366, 16.263], [-30.219, 3.752, 16.173], [-10.843, 6.686, 18.197], [-8.511, 3.15, 18.182], [-13.089, 5.184, 18.085], [-17.656, 7.216, 18.205], [-15.37, 3.667, 18.159], [-19.94, 5.658, 18.203], [-24.488, 7.731, 18.089], [-22.221, 4.154, 18.122], [-26.754, 6.202, 18.163], [-29.076, 4.642, 18.157], [-10.799, 4.149, 18.104], [-8.523, 5.667, 18.178], [-13.108, 7.756, 18.082], [-17.68, 4.656, 18.21], [-15.343, 6.208, 18.159], [-19.912, 3.169, 18.227], [-24.492, 5.19, 18.119], [-22.255, 6.667, 18.2], [-26.764, 3.642, 18.158], [-29.061, 7.208, 18.197], [-9.665, 4.921, 20.149], [-30.208, 6.446, 20.149], [-11.947, 3.395, 20.149], [-16.512, 5.429, 20.149], [-14.23, 6.954, 20.149], [-18.795, 3.904, 20.149], [-23.36, 5.938, 20.149], [-21.078, 7.463, 20.149], [-25.643, 4.412, 20.149], [-27.925, 7.971, 20.149], [-11.947, 5.938, 20.149], [-9.665, 7.463, 20.149], [-14.23, 4.412, 20.149], [-18.795, 6.446, 20.149], [-16.512, 7.971, 20.149], [-21.078, 4.921, 20.149], [-25.643, 6.954, 20.149], [-23.36, 3.395, 20.149], [-27.925, 5.429, 20.149], [-30.208, 3.904, 20.149], [-10.806, 6.7, 22.142], [-8.524, 3.141, 22.142], [-13.089, 5.175, 22.142], [-17.654, 7.209, 22.142], [-15.371, 3.65, 22.142], [-19.936, 5.683, 22.142], [-24.502, 7.717, 22.142], [-22.219, 4.158, 22.142], [-26.784, 6.192, 22.142], [-29.067, 4.666, 22.142], [-10.806, 4.158, 22.142], [-8.524, 5.683, 22.142], [-13.089, 7.717, 22.142], [-17.654, 4.666, 22.142], [-15.371, 6.192, 22.142], [-19.936, 3.141, 22.142], [-24.502, 5.175, 22.142], [-22.219, 6.7, 22.142], [-26.784, 3.65, 22.142], [-29.067, 7.209, 22.142]]}, "structure_relaxed_by_DFT": {"cell_angstrom": [[0.0, 5.084, 0.0], [-22.826, 0.0, 0.0], [0.0, 0.0, 27.642]], "elements": ["O", "O", "Zr", "Zr", "Zr", "Zr", "O", "O", "O", "O", "O", "O", "O", "O", "O", "O", "O", "O", "Zr", "Zr", "Zr", "Zr", "O", "O", "O", "O", "Zr", "Zr", "Zr", "Zr", "O", "O", "O", "O", "O", "O", "O", "O", "O", "O", "O", "O", "Zr", "Zr", "Zr", "Zr", "O", "O", "O", "O", "Zr", "Zr", "Zr", "Zr", "O", "O", "O", "O", "O", "O", "O", "O", "O", "O", "O", "O", "Zr", "Zr", "Zr", "Zr", "O", "O", "O", "O", "Zr", "Zr", "Zr", "Zr", "O", "O", "O", "O", "O", "O", "O", "O", "O", "O", "O", "O", "Zr", "Zr", "Zr", "Zr", "O", "O", "Al", "Al", "Al", "Al", "Al", "Al", "Al", "Al", "Al", "Al", "Co", "Co", "Co", "Co", "Co", "Co", "Co", "Co", "Co", "Co", "Al", "Al", "Al", "Al", "Al", "Al", "Al", "Al", "Al", "Al", "Co", "Co", "Co", "Co", "Co", "Co", "Co", "Co", "Co", "Co", "Al", "Al", "Al", "Al", "Al", "Al", "Al", "Al", "Al", "Al", "Co", "Co", "Co", "Co", "Co", "Co", "Co", "Co", "Co", "Co", "Al", "Al", "Al", "Al", "Al", "Al", "Al", "Al", "Al", "Al", "Co", "Co", "Co", "Co", "Co", "Co", "Co", "Co", "Co", "Co"], "positions_angstrom": [[-1.14, 0.905, 5.537], [-12.553, 0.905, 5.537], [-11.19, 2.089, 6.309], [-22.603, 2.089, 6.309], [-5.427, 0.148, 6.143], [-16.84, 0.148, 6.143], [-6.975, 1.186, 5.5], [-18.388, 1.186, 5.5], [-3.834, 1.357, 6.306], [-15.247, 1.357, 6.306], [-3.708, 3.948, 6.546], [-15.121, 3.948, 6.546], [-9.582, 0.937, 6.485], [-20.995, 0.937, 6.485], [-9.53, 3.463, 6.622], [-20.943, 3.463, 6.622], [-6.193, 3.498, 6.89], [-17.606, 3.498, 6.89], [-7.883, 2.297, 6.917], [-19.296, 2.297, 6.917], [-2.206, 0.11, 7.046], [-13.618, 0.11, 7.046], [-0.918, 3.475, 7.254], [-12.331, 3.475, 7.254], [-5.745, 0.954, 7.963], [-17.158, 0.954, 7.963], [-4.341, 2.63, 7.973], [-15.754, 2.63, 7.973], [-9.827, 4.919, 8.22], [-21.24, 4.919, 8.22], [-0.275, 0.998, 8.043], [-11.688, 0.998, 8.043], [-8.247, 1.211, 8.626], [-19.659, 1.211, 8.626], [-8.144, 3.771, 8.846], [-19.556, 3.771, 8.846], [-2.832, 1.285, 8.72], [-14.245, 1.285, 8.72], [-2.765, 3.809, 9.026], [-14.178, 3.809, 9.026], [-10.61, 3.28, 9.332], [-22.022, 3.28, 9.332], [-1.084, 2.549, 9.271], [-12.496, 2.549, 9.271], [-6.64, 0.007, 9.559], [-18.053, 0.007, 9.559], [-5.507, 3.253, 9.575], [-16.92, 3.253, 9.575], [-10.13, 0.766, 10.255], [-21.535, 0.77, 10.256], [-8.908, 2.504, 10.374], [-20.342, 2.501, 10.376], [-3.008, 0.014, 10.652], [-14.401, 0.028, 10.63], [-4.892, 0.742, 10.581], [-16.278, 0.742, 10.56], [-1.365, 1.26, 10.876], [-12.757, 1.281, 10.891], [-1.241, 3.802, 11.229], [-12.622, 3.808, 11.24], [-7.379, 1.23, 11.021], [-18.757, 1.256, 11.042], [-7.294, 3.762, 11.239], [-18.708, 3.792, 11.276], [-3.756, 3.464, 11.86], [-15.156, 3.466, 11.906], [-5.616, 2.496, 11.612], [-17.054, 2.466, 11.627], [-11.074, 0.035, 11.877], [-22.575, 0.062, 11.866], [-9.737, 3.547, 12.022], [-21.207, 3.553, 11.978], [-3.14, 0.872, 12.727], [-14.491, 0.83, 12.676], [-1.989, 2.617, 12.88], [-13.272, 2.532, 12.805], [-7.616, 4.936, 12.869], [-18.988, 4.998, 12.907], [-9.292, 1.03, 12.798], [-20.7, 1.044, 12.805], [-6.023, 1.072, 13.123], [-17.262, 0.963, 13.123], [-5.991, 3.609, 13.357], [-17.382, 3.531, 13.389], [-0.364, 1.368, 13.255], [-11.743, 1.294, 13.308], [-0.427, 3.812, 13.795], [-11.796, 3.724, 13.917], [-8.663, 4.157, 14.539], [-19.972, 4.035, 14.503], [-10.076, 2.513, 13.935], [-21.589, 2.617, 13.805], [-4.529, 4.92, 13.828], [-15.745, 4.672, 13.687], [-3.089, 3.329, 14.528], [-14.385, 3.173, 14.519], [-9.63, 4.944, 16.029], [-30.146, 6.384, 16.18], [-11.995, 3.576, 15.897], [-16.643, 5.554, 16.279], [-14.272, 6.988, 15.994], [-18.84, 3.871, 16.016], [-23.321, 5.918, 16.031], [-21.046, 7.395, 16.427], [-25.618, 4.373, 16.091], [-27.938, 7.909, 16.157], [-11.954, 6.085, 16.15], [-9.664, 7.351, 16.29], [-14.433, 4.525, 16.087], [-18.838, 6.473, 16.288], [-16.635, 8.082, 16.251], [-21.048, 4.996, 16.128], [-25.563, 6.885, 16.102], [-23.216, 3.335, 16.031], [-27.887, 5.383, 16.224], [-30.242, 3.76, 16.133], [-10.846, 6.679, 18.161], [-8.515, 3.147, 18.154], [-13.091, 5.186, 18.059], [-17.665, 7.218, 18.172], [-15.381, 3.668, 18.128], [-19.938, 5.659, 18.166], [-24.499, 7.732, 18.064], [-22.222, 4.155, 18.094], [-26.763, 6.203, 18.122], [-29.08, 4.638, 18.127], [-10.803, 4.145, 18.071], [-8.531, 5.659, 18.15], [-13.107, 7.757, 18.043], [-17.686, 4.657, 18.178], [-15.346, 6.212, 18.129], [-19.916, 3.174, 18.194], [-24.499, 5.182, 18.09], [-22.264, 6.665, 18.182], [-26.769, 3.646, 18.13], [-29.073, 7.207, 18.166], [-9.668, 4.918, 20.119], [-30.211, 6.443, 20.119], [-11.951, 3.392, 20.119], [-16.516, 5.426, 20.119], [-14.233, 6.952, 20.119], [-18.798, 3.901, 20.119], [-23.364, 5.935, 20.119], [-21.081, 7.46, 20.119], [-25.646, 4.409, 20.119], [-27.929, 7.968, 20.119], [-11.951, 5.935, 20.119], [-9.668, 7.46, 20.119], [-14.233, 4.409, 20.119], [-18.799, 6.443, 20.119], [-16.516, 7.968, 20.119], [-21.081, 4.918, 20.119], [-25.646, 6.952, 20.119], [-23.364, 3.393, 20.119], [-27.929, 5.426, 20.119], [-30.211, 3.901, 20.119], [-10.81, 6.697, 22.112], [-8.527, 3.138, 22.112], [-13.092, 5.172, 22.112], [-17.657, 7.206, 22.112], [-15.375, 3.647, 22.112], [-19.94, 5.68, 22.112], [-24.505, 7.714, 22.112], [-22.222, 4.155, 22.112], [-26.788, 6.189, 22.112], [-29.07, 4.664, 22.112], [-10.81, 4.155, 22.112], [-8.527, 5.68, 22.112], [-13.092, 7.714, 22.112], [-17.657, 4.664, 22.112], [-15.375, 6.189, 22.112], [-19.94, 3.138, 22.112], [-24.505, 5.172, 22.112], [-22.222, 6.697, 22.112], [-26.788, 3.647, 22.112], [-29.07, 7.206, 22.112]]}, "run_times": ["search of a film's placings with PET-MAD (176 atoms): 232 s on 16 vCPUs (AMD EPYC).", "r²SCAN+rVV10 relaxation of a slab, 5 runs (80 to 176 atoms): 87 to 623 s each on 16 vCPUs (AMD EPYC, Intel Xeon).", "r²SCAN+rVV10 levels of a slab (176 atoms): 116 s on 16 vCPUs (Intel Xeon)."]}